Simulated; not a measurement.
{"formula": "CdNpTiO6", "space_group": "P-31c", "property": "magnetic ground state among collinear orders", "method": {"name": "r²SCAN", "program": "dft", "known_error": "On compounds of Ce, Yb and the actinides in our tests, it told rightly whether a magnet has a net moment or is an antiferromagnet in 29 of 41, and gave moments to 30 of 43 that have no magnetic order."}, "notes": ["The moments are spins alone, and a site's is that within a sphere whose radius is about 0.4 of its atom's shortest bond.", "The values with spin–orbit coupling rest on a further run, with no atom moved and the spins started along c. All the others leave it out. A small change in an actinide's spin doesn't show that the coupling matters little.", "A partly filled 5f shell has several states in r²SCAN, and a calculation can end in one that is up to 0.1 eV per atom above the lowest, with another gap and another ranking of the magnetic orders.", "The moments on neptunium are the spins alone, without the orbital moment, which opposes the spin and is usually as large or larger. The real moments on neptunium, and their order, may be quite different, or they may vanish.", "r²SCAN puts the filled 5f levels of neptunium too high and the empty ones too low, so the real gap may be much wider than r²SCAN's, as it was by 1.5 to 2 eV in our tests of three dioxides."], "caution": "Some of these results are doubtful; see the notes after them.", "structure": {"cell": {"a": 5.372, "c": 9.375}, "sites": [["Cd", "2b", 0, 0, 0], ["Np", "2c", "1/3", "2/3", 0.25], ["Ti", "2d", "2/3", "1/3", 0.25], ["O", "12i", 0.0128, 0.3679, 0.6386]], "relaxed_in": "r²SCAN", "starting_structure": "a calculated one from the Alexandria database"}, "values": {"magnetic_order": "ferromagnetic", "kind_of_order_is_decided_in_this_method": false, "net_moment_μB_per_formula_unit": 1.0, "magnetisation_T": 0.099, "site_moments_μB": {"Np": 1.01, "O": -0.04}, "with_spin_orbit": {"sizes_of_spin_moments_μB": {"Np": 0.93}, "net_spin_moment_μB_per_formula_unit": 0.93}, "without_it_on_the_same_k_points": {"sizes_of_spin_moments_μB": {"Np": 1.01}, "net_spin_moment_μB_per_formula_unit": 1.0}}, "ground_state": {"method": "r²SCAN", "program": "dft", "energy_above_hull_meV_per_atom": 37}, "notes_on_the_results": {"notes": ["The lowest orders that were compared lie within 1 meV per magnetic atom of each other, so in this method the crystal would order only below about 10 K, if at all, unless other pairs of spins couple more strongly.", "The magnetic order is undecided, since the lowest states are too close to rank with confidence. One of them has opposed spins and no net moment, and the values are for another.", "This is the lowest state found from seven collinear starts. The gap depends on the order: in r²SCAN and on the same k-points, another state, with opposed spins and no net moment, has a gap that is 0.07 eV wider."]}}